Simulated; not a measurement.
{"formula": "Al5C3N", "space_group": "P6_3/mmc", "property": "electronic permittivity and Born charges", "method": {"name": "HSE06 perturbation theory, with the ions held, on the structure from r²SCAN", "program": "dft", "known_error": "In our tests of HSE06 on 19 crystals without moments, the electronic permittivity was typically 2% from the measured one, and at worst 35% too low."}, "notes": ["The indices and the reflectance, at normal incidence, hold well below the gap and above the vibrations, and the polarisability is by Clausius and Mossotti's relation. A single permittivity is a mean over directions, and the single index and the reflectance follow from the mean electronic permittivity. The principal indices are listed lowest first, and the birefringence is their spread.", "Tensors have x along a and y in the plane of a and b, and a Born tensor is that of the atom at its site's listed position, with a row for each direction of the field. An element's sites are numbered in the structure's order.", "The structure's stability wasn't tested in HSE06.", "The remaining notes are on the crystal's structure and ground state.", "A measured crystal that otherwise matches it is reported with a distortion to a lower symmetry, which the calculated one lacks.", "The gap in r²SCAN is typically 20 to 30% too narrow, by our tests."], "values": {"electronic_permittivity": 6.39, "refractive_index": 2.53, "principal_refractive_indices": [2.485, 2.485, 2.61], "birefringence": 0.125, "reflectance_below_the_gap": 0.187, "electronic_polarisability_Å3_per_formula_unit": 15.3, "electronic_permittivity_tensor": [[6.17, 0, 0], [0, 6.17, 0], [0, 0, 6.81]], "born_charges_e": [{"site": "Al1", "mean": 3.02, "tensor": [[2.36, 0, 0], [0, 2.36, 0], [0, 0, 4.34]]}, {"site": "Al2", "mean": 2.43, "tensor": [[2.42, 0, 0], [0, 2.42, 0], [0, 0, 2.45]]}, {"site": "Al3", "mean": 2.5, "tensor": [[2.55, 0, 0], [0, 2.55, 0], [0, 0, 2.41]]}, {"site": "C1", "mean": -3.61, "tensor": [[-3.96, 0, 0], [0, -3.96, 0], [0, 0, -2.9]]}, {"site": "C2", "mean": -3.04, "tensor": [[-2.87, 0, 0], [0, -2.87, 0], [0, 0, -3.4]]}, {"site": "N", "mean": -3.2, "tensor": [[-2.61, 0, 0], [0, -2.61, 0], [0, 0, -4.37]]}]}, "structure": {"cell": {"a": 3.328, "c": 20.804}, "sites": [["Al", "2c", "1/3", "2/3", 0.25], ["Al", "4e", 0, 0, 0.1541], ["Al", "4f", "1/3", "2/3", 0.0479], ["C", "2a", 0, 0, 0], ["C", "4f", "1/3", "2/3", 0.1401], ["N", "2b", 0, 0, 0.25]], "relaxed_in": "r²SCAN", "starting_structure": "a measured one from the Crystallography Open Database"}, "ground_state": {"method": "r²SCAN", "program": "dft", "energy_above_hull_meV_per_atom": 46, "magnetic_order": "none"}, "notes_on_the_results": {"notes": ["The remaining notes are on the crystal's structure and ground state.", "The crystal's relaxation began in space group P6_3mc with 18 atoms in the primitive cell, and ended within 0.03 Å of the higher symmetry of space group P6_3/mmc."]}, "run_times": {"this_property": ["HSE06 single point (18 atoms, 27 k-points): 8 s on 16 vCPUs (AMD EPYC).", "HSE06 DFPT permittivity and Born charges with their ground state (18 atoms, 27 k-points): 1.8 min on 16 vCPUs (AMD EPYC).", "HSE06 DFPT permittivity and Born charges with their ground state (18 atoms, 162 k-points, 200-point k-mesh for the field's response in a reduced basis, 16-point k-mesh for the exact exchange in that response): 18 min on 32 vCPUs (AMD EPYC).", "Together these used 10 vCPU-hours."]}}